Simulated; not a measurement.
{"formula": "KCoBr2F", "space_group": "P2_1/m", "property": "effective masses", "method": {"name": "r²SCAN+U+rVV10 without spin–orbit coupling or phonons, as the bare bands' conductivity masses, averaged over each edge's carriers at 300 K", "program": "The DFT code and BoltzTraP2 26.3.1"}, "notes": ["A carrier's mass is the harmonic mean over directions.", "The distance to the next band is the least at one k-point, among the states within 0.1 eV of the edge.", "The moments are held in their order, which a real crystal may have lost at 300 K. Another order, even of nearly the same energy, can halve or double a heavy mass.", "Values are capped at 50 mₑ. A heavier mass is only rough, and the interpolation's noise can make it far too light.", "These masses can depend strongly on the U, and with the same U two codes differed by a quarter in one of our tests. Real carriers in such a crystal may hop as small polarons, which are left out.", "The remaining notes are on the crystal's structure and ground state.", "In our tests on five chlorides and bromides, the gap in r²SCAN with a U was up to 1.5 eV too narrow. We have tested no fluoride, whose gap may be several eV too narrow.", "r²SCAN+U+rVV10 can choose the wrong magnetic order, or give one to a crystal that really has none."], "caution": "Some of these results are doubtful; see the notes after them.", "values": {"electron_mass_mₑ": 29, "electron_masses_by_direction_mₑ": {"along b": 10, "along c": "over 50", "normal to the bc plane": "over 50"}, "electron_density_of_states_mass_mₑ": 20, "effective_density_of_conduction_states_at_300_K_per_cm3": 2.3e+21, "distance_to_the_next_conduction_band_of_its_spin_eV": 0.0, "hole_mass_mₑ": 9.2, "hole_masses_by_direction_mₑ": {"along b": 3.7, "at 15° from the normal to the ab plane": 20, "at 15° from a": "over 50"}, "hole_density_of_states_mass_mₑ": 8.3, "effective_density_of_valence_states_at_300_K_per_cm3": 6e+20, "distance_to_the_next_valence_band_of_its_spin_eV": 0.01}, "structure": {"cell": {"a": 7.304, "b": 3.968, "c": 9.4, "beta": 121.41}, "sites": [["K", "2e", 0.2844, 0.25, 0.1517], ["Co", "2e", 0.031, 0.25, 0.6833], ["Br", "2e", 0.2278, 0.25, 0.5146], ["Br", "2e", 0.7308, 0.25, 0.14], ["F", "2e", 0.9017, 0.25, 0.8168]], "relaxed_in": "r²SCAN+U+rVV10 (U = 2.3 eV on Co)", "starting_structure": "a calculated one from the Alexandria database"}, "ground_state": {"method": "r²SCAN+U+rVV10", "program": "dft", "energy_above_hull_meV_per_atom": 49, "magnetic_order": "antiferromagnetic"}, "notes_on_the_results": {"notes": ["Electrons: 10.0 mₑ along b, 390 along c and over 16000 normal to the bc plane, with a harmonic mean of 29.3. Their density-of-states mass, with all bands and valleys, is 20.4 mₑ. Two bands of one spin meet at the edge, to within 5 meV.", "Holes: 3.69 mₑ along b, 19.5 at 15° from the normal to the ab plane and 320 at 15° from a, with a harmonic mean of 9.22. Their density-of-states mass, with all bands and valleys, is 8.30 mₑ. At the edge's own wavevector, the next band of its spin lies 0.17 eV lower. Among the states within 0.1 eV of the edge, that vertical distance falls to about 0.01 eV.", "The magnetic cell is twice as large as the crystal's primitive cell. That folds the bands, so the next band can be the same one, brought from another wavevector.", "The remaining notes are on the crystal's structure and ground state.", "The crystal's relaxation moved far from the starting structure."], "on_the_method": {"known_error": "We have no test on magnets or on bands as narrow as its electrons' and holes', whose masses depend strongly on the functional and the U, and whose real carriers often hop as small polarons."}}, "run_times": {"this_property": ["r²SCAN+U+rVV10 single point with band energies, 6 runs (20 atoms, 84 k-points, spin-polarised): from 31 s (bands at 1 k-point) to 3.3 min (bands at 320 k-points) on 16 vCPUs, summing to 8.8 min.", "BoltzTraP2, band interpolation and Boltzmann transport (20 atoms, 16 bands, 242 irreducible k-points): 5 s on 4 vCPUs (Intel Xeon).", "Together these used 2.4 vCPU-hours."]}}